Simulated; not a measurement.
{"formula": "Cu2CdGeTe2Se2", "space_group": "C2", "property": "point defect", "of": {"defect": "Ge vacancy"}, "method": {"name": "r²SCAN+rVV10 supercell at one k-point, searched from several starting structures in PBEsol, corrected for its size, and set against HSE06's band edges", "program": "VASP 6.6.1, with our DFT code for the band edges and the permittivity, and pydefect 0.10.1 for the correction"}, "notes": ["At a charge of −2 or above, the vacancy's holes can bond the anions around it in many ways. So further starting structures brought those anions together, or moved one towards the empty site. The most promising new structures, if any, were also relaxed in r²SCAN+rVV10, and count where it finds them clearly lower. A still lower one isn't ruled out.", "The remaining notes are on the crystal's structure and ground state.", "The ground state's two gaps alone don't show whether spin–orbit coupling has inverted the bands.", "r²SCAN+rVV10 puts Cu's and Ag's filled d levels too high, so such a compound's gap is typically 0.6 to 1.1 eV too narrow, and can close."], "caution": "Some of these results are doubtful; see the notes after them.", "values": {"host_band_gap_eV": 0.79, "stable_charges": [2, 0, -2, -3], "further_charges_may_be_stable": true, "transition_levels": [{"charges": "+2/0", "above_valence_band_eV": 0.38, "below_conduction_band_eV": 0.4}, {"charges": "0/-2", "above_valence_band_eV": null, "below_conduction_band_eV": null}, {"charges": "-2/-3", "above_valence_band_eV": null, "below_conduction_band_eV": null}], "formation_energy_with_fermi_level_at_valence_band_top_eV": {"+2": 2.09, "+1": 2.5, "0": 2.86, "-2": null, "-3": 4.76}, "formation_energy_with_fermi_level_in_mid_gap_eV": 2.86, "growth_for_these_energies": {"favours_the_defect": "most", "chemical_potentials_from_elements_at_0_K_eV": {"Ge": -0.06}, "in_equilibrium_with": ["the phases into which the crystal would decompose, in its place", "solid CdSe from the Materials Project", "solid GeTe from Alexandria", "solid Cu₅Ge₂Se₇ (structure by analogy)", "solid Cu₃GeTe₄ (structure by analogy)", "solid Cd₂GeSe₄ (structure by analogy)"]}, "opposite_growth": {"chemical_potentials_from_elements_at_0_K_eV": {"Ge": 0.0}, "in_equilibrium_with": ["the phases into which the crystal would decompose, in its place", "elemental Ge"], "adds_to_formation_energy_eV": 0.06}, "unpaired_electrons": {"+2": 0, "0": 0, "-2": 2, "-3": 1}, "capture_of_a_carrier": {"charge_before": 1, "captures": "hole", "zero_phonon_line_eV": 0.41, "relaxation_energy_eV": 0.16, "mean_phonon_energy_meV": 11, "huang_rhys_factor": 14.7, "classical_barrier_to_nonradiative_capture_eV": 0.1, "emission_peak_if_radiative_eV": 0.25, "emission_width_at_300_K_eV": 0.21}}, "structure": {"cell": {"a": 12.835, "b": 5.953, "c": 5.943, "beta": 116.65}, "sites": [["Cu", "4c", 0.2498, 0, 0.2764], ["Cd", "2a", 0, 0.4912, 0], ["Ge", "2b", 0, 0.0285, 0.5], ["Te", "4c", 0.1401, 0.7749, 0.8708], ["Se", "4c", 0.1336, 0.2421, 0.3976]], "relaxed_in": "r²SCAN+rVV10", "starting_structure": "a calculated one from the Open Quantum Materials Database"}, "ground_state": {"method": "r²SCAN+rVV10", "program": "our DFT code", "energy_above_hull_meV_per_atom": 21, "magnetic_order": "none"}, "notes_on_the_results": {"notes": ["Charges from +2 to −4 were calculated, in a supercell of 48 atoms whose images lie 11.0 Å apart. There, at one mean-value k-point, away from Γ, VASP relaxed 45 defect structures with PBEsol, and then, with r²SCAN+rVV10, the best at each charge that the defect held. A relaxation stops, often at its first step in the second functional, once it is predicted to gain under 4 meV more in the first or 8 meV in the second, and that gain is counted. One that runs out of steps may have up to 50 meV left. The size correction (after Kumagai and Oba) uses a static permittivity of 12.5 to 13.6 by axis, from our DFT code's perturbation theory with r²SCAN. That functional gives this crystal a direct gap of only 0.20 eV, so the permittivity is a rough one, from a coarse k-mesh that avoids the points of high symmetry.", "Aligned by the mean electrostatic potential, HSE06's valence-band top lies 0.45 eV below r²SCAN+rVV10's, and its conduction-band bottom 0.15 eV above r²SCAN+rVV10's, whose gap is 0.19 eV with the supercell's settings. These values leave out spin–orbit coupling, which narrows the ground state's gap by 0.07 eV. Unless it is said below, a deep level stays put while those edges move, so its depth changes by that edge's shift.", "The level (+2/0) takes more than one electron at once, but there the charge +1 lies 0.02 eV higher, so near that a negative U isn't shown. At a charge of 0, −2 and −3 the hole has a wide orbital made of the band's own states, so that hole's energy is counted from the valence-band top, and moves with it from r²SCAN to HSE06. It isn't clear whether one of its orbitals shifts with a band edge from r²SCAN to HSE06, which leaves its level (−2/−3) unsettled.", "At a charge of −3, with one unpaired electron and 45% of the atoms' spin on two Se and four Cu, its 2 nearest Se (at first 2.42 Å away) move about 0.1 Å inwards, and its 2 nearest Te (at first 2.61 Å away) move about 0.3 Å inwards. At a charge of −2, with two unpaired electrons, its 2 nearest Se (at first 2.42 Å away) move about 0.1 Å inwards, and its 2 nearest Te (at first 2.61 Å away) move about 0.3 Å inwards. At a charge of 0, its 2 nearest Se (at first 2.42 Å away) move by under 0.05 Å on average, and its 2 nearest Te (at first 2.61 Å away) move by 0.5 to 0.7 Å inwards, and two Te have formed a bond of 3.01 Å. At a charge of +2, one Te atom nearby moves 2.3 Å, into the empty site, and then has 2 Se at 2.64 Å and 1 Te at 2.83 Å.", "These energies put the crystal 21 meV per atom above its competing phases of other formulas, which is within the functional's error, so it is taken as level with them, which narrows the chemical potentials' range or fixes them.", "At a charge of +1 the defect can capture a hole from the valence-band top, which frees 0.41 eV. The atoms then move, by 5.9 amu^½ Å in mass-weighted distance, and give 0.16 eV to phonons, so the emission peaks at 0.25 eV. By the forces that set off that motion, the phonons' mean energy is 11 meV, and so the Huang–Rhys factor is 15. That makes the band 0.10 eV wide at half its height in the cold, and 0.21 eV at 300 K. The two states' parabolas cross 0.10 eV up, which is the classical barrier to capture without light. Any error in HSE06's gap passes into these energies. This capture is at the level (+2/+1), 0.41 eV above the valence-band top and 0.38 eV below the conduction-band bottom. That isn't among the levels above, since the state at a charge of +1 misses being stable by 0.02 eV where it comes nearest. In that state, with one unpaired electron and 63% of the atoms' spin on one Te and two Se, one Te atom nearby moves 2.5 Å, into the empty site, and then has 2 Se at 2.73 Å and 1 Te at 2.82 Å. Stiff modes rule the phonons' mean energy, so the Huang–Rhys factor is a lower bound. In our tests in GaN, this method's emission peaks were 0.15 to 0.9 eV too low.", "The closed shell at a charge of −4 didn't come out stable, but may be, since in r²SCAN the size correction and the valence-band top's move to HSE06's come to over two thirds of its level's height.", "These numbers aren't settled, and are only for information. With the Fermi level at the valence-band top, the formation energy came out at 3.71 eV at a charge of −1 and 4.05 eV at −2. Counted from the valence-band top, the runs put the level (0/−2) at 0.60 eV and the level (−2/−3) at 0.71 eV.", "With the Fermi level at the valence-band top, the formation energy is 5.65 eV at a charge of −4. By these runs that charge is never stable, and in a larger cell the defect may not keep it.", "The size correction reaches 1.8 eV, so the energy at a charge of −3 is less sure. Each charge's spin was chosen at a k-point that splits degenerate levels, and in PBEsol unless another came close there, so a higher one may be the true one. At a charge of +2 it has in effect become Te on Ge's site beside a vacancy of Te. No barrier to that change was calculated, so a plain vacancy may persist, with other levels. Only the nearest neighbours are listed, so longer bonds may be left out."], "on_the_method": {"known_error": "This sort of defect wasn't checked systematically, but donors' levels deeper than 0.1 eV were 0.4 eV from measured ones on average, and anion vacancies' 0.6 eV; formation energies were 0.5 eV off for Schottky and Frenkel pairs, nearly all in halides, and a like calculation of neutral oxygen vacancies was 0.8 eV off."}}, "run_times": {"this_property": ["Our DFT code, r²SCAN single point, 2 runs (8 atoms): 12 s (48 k-points) and 20 s (200 k-points) on 4 vCPUs (AMD EPYC).", "Our DFT code, r²SCAN single point with band energies (8 atoms, 135 k-points, bands at 179 k-points): 12 s on 16 vCPUs (Intel Xeon).", "Our DFT code, r²SCAN single point with band energies (8 atoms, 135 k-points, bands at 5 k-points): 14 s on 4 vCPUs (AMD EPYC).", "Our DFT code, HSE06 single point with band energies, 2 runs (8 atoms, 75 k-points): 2.1 min (bands at 1 k-point) and 2.5 min (bands at 5 k-points) on 16 vCPUs (AMD EPYC).", "Our DFT code, HSE06 single point (8 atoms, 75 k-points): 99 s on 16 vCPUs (AMD EPYC).", "Our DFT code, r²SCAN single point with band energies (8 atoms, 5×5×5 k-mesh, bands at 4 k-points): 20 s on 4 vCPUs (AMD EPYC).", "Our DFT code, r²SCAN DFPT permittivity and Born charges with their ground state (8 atoms, 42 k-points): 3.2 min on 16 vCPUs (AMD EPYC).", "Our DFT code, r²SCAN DFPT Γ-point phonons with their ground state (8 atoms, 42 k-points): 15 min on 16 vCPUs (AMD EPYC).", "pydefect, finite-size charge corrections, 41 runs: 2 to 3 s each on 4 vCPUs, summing to 1.9 min.", "Its runs, timed or not, include those on the perfect crystal, and any on an element, but not those behind its hull of competing phases."]}}